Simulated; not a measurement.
{"formula": "C10H10N2O4", "space_group": "P2_1/c", "property": "band gap under pressure", "method": {"name": "r²SCAN+rVV10, from cells of slightly less and more volume with the shape and atoms relaxed, at 0 K", "program": "dft", "known_error": "In our tests of r²SCAN on nine mostly stiff crystals without moments, the gap's dE/d ln V was on average 1.0 eV from the measured one and its dE/dP 7 meV per GPa, though a soft crystal's error per GPa can be many times that."}, "notes": ["Its molecules, chains or layers are only weakly bound to one another, so the modulus, and any slope per GPa, is rough.", "The remaining notes are on the crystal's structure and ground state.", "In a crystal of molecules, the gap in r²SCAN+rVV10 was typically 35 to 45% narrower than by G₀W₀ in our tests."], "structure": {"cell": {"a": 10.344, "b": 4.352, "c": 12.341, "beta": 113.49}, "sites": [["C", "4e", 0.0604, 0.014, 0.4913], ["C", "4e", 0.0877, 0.6817, 0.902], ["C", "4e", 0.1687, 0.223, 0.5567], ["C", "4e", 0.256, 0.6895, 0.3251], ["C", "4e", 0.4079, 0.7379, 0.8535], ["H", "4e", 0.1874, 0.7471, 0.2344], ["H", "4e", 0.2388, 0.0497, 0.8425], ["H", "4e", 0.4214, 0.4973, 0.8357], ["H", "4e", 0.4445, 0.6224, 0.298], ["H", "4e", 0.474, 0.7121, 0.4456], ["O", "4e", 0.0056, 0.6255, 0.3431], ["O", "4e", 0.212, 0.6186, 0.9015], ["N", "4e", 0.2631, 0.1131, 0.102]], "relaxed_in": "r²SCAN+rVV10", "starting_structure": "a measured one from the Crystallography Open Database"}, "values": {"gap_slope_with_pressure_meV_per_GPa": -116, "gap_slope_with_log_volume_eV": 1.24, "least_direct_gap_slope_with_log_volume_eV": 1.25, "hydrostatic_bulk_modulus_GPa": 10.7}, "ground_state": {"method": "r²SCAN+rVV10", "program": "dft", "energy_above_hull_meV_per_atom": 317, "band_gap_eV": 2.28, "magnetic_order": "none"}, "notes_on_the_results": {"notes": ["With 2% less and more volume (steps of 0.02 in ln V), and the shape and atoms relaxed, the pressure changes by +0.23 and −0.20 GPa, which is a bulk modulus of 10.7 GPa. Each 1% of volume changes a by 0.27%, b by 0.47% and c by 0.09%, and the angles too.", "The r²SCAN+rVV10 gap changes by −26 meV when squeezed and by +24 meV when stretched, so dE/d ln V is 1.24 eV and dE/dP is −116.4 meV per GPa.", "The gap stays direct, so the least direct gap has nearly the same slope.", "The remaining notes are on the crystal's structure and ground state.", "Its volume ends 7% smaller than in the measured structure from which it began. The calculation leaves out thermal and zero-point expansion.", "Another structure of this formula, a measured one (COD 2218458) in space group P2_12_12_1, made of separate C₅H₅O₂N molecules, lies 143 meV per atom below the crystal."]}, "run_times": {"this_property": ["r²SCAN+rVV10 relaxation in a fixed cell, 9 runs (52 atoms, 72 k-points): from 23 s (5 steps) to 81 s (9 steps) on 16 vCPUs, summing to 6.0 min.", "r²SCAN+rVV10 single point with band energies, 3 runs (52 atoms, 18 k-points, bands at 37 k-points): 8 to 21 s each on 16 vCPUs (Intel Xeon), summing to 45 s.", "Together these used 1.8 vCPU-hours."]}}